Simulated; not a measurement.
{"formula": "C12H14CaN4O8", "space_group": "C2/c", "property": "relaxed structure and formation energy", "method": {"name": "r²SCAN+rVV10", "program": "dft", "known_error": "On molecular and organic crystals with hydrogen in our tests, none with a Hubbard U, it put 14 formation energies 0.1 eV per atom below their measured enthalpies, and made volumes 5% too small, on average. Its competing phases and elements may have used any of our builds. Put on one zero, their energies agreed within 0.13 meV per atom in nine of ten, but about one magnetic run in fifty ended in another state."}, "notes": ["The hull is built from a list of measured and predicted phases of these elements, in the same method. Most of those were relaxed by a learned potential and then loosely by DFT, which in a few left the potential's cell as it was.", "The formation energy leaves out zero-point energy, which matters with so much hydrogen.", "The cohesive energy is relative to free atoms, and not to free molecules.", "An organic compound can lie far above the hull and still keep, since its bonds change only over high barriers.", "The groups are judged by their atoms' distances, and leave out bonds to metals.", "A label such as C1 counts that element's sites, in the structure's order.", "The formation energy is relative to fcc Ca, graphite, O₂ molecules, N₂ molecules and H₂ molecules.", "Our list of phases has no other structure of this formula, so none was compared.", "In a crystal of molecules, the gap in r²SCAN+rVV10 was typically 35 to 45% narrower than by G₀W₀ in our tests."], "structure": {"cell": {"a": 13.419, "b": 8.24, "c": 15.647, "beta": 113.36}, "sites": [["Ca", "4e", 0, 0.152, 0.25], ["C", "8f", -0.0015, 0.2132, 0.0329], ["C", "8f", 0.0278, 0.275, 0.5556], ["C", "8f", 0.1085, 0.3928, 0.5882], ["C", "8f", 0.1298, 0.3712, 0.4437], ["C", "8f", 0.1597, 0.4419, 0.5313], ["C", "8f", 0.1866, 0.4229, 0.3826], ["O", "8f", 0.1042, 0.0884, 0.8308], ["O", "8f", 0.1453, 0.3363, 0.2974], ["O", "8f", 0.1381, -0.0003, 0.2146], ["O", "8f", 0.2248, 0.2102, 0.7935], ["N", "8f", 0.0514, 0.2593, 0.4116], ["N", "8f", 0.156, 0.101, 0.7794], ["H", "8f", 0.0154, 0.2332, 0.903], ["H", "8f", 0.0625, 0.1237, 0.062], ["H", "8f", 0.1301, 0.446, 0.6566], ["H", "8f", 0.1763, 0.446, 0.8697], ["H", "8f", 0.2009, 0.3272, 0.2712], ["H", "8f", 0.222, 0.5347, 0.5528], ["H", "8f", 0.2739, 0.4009, 0.419]], "relaxed_in": "r²SCAN+rVV10", "before_relaxation": {"source": "a measured one from the Crystallography Open Database", "space_group": "C2/c", "cell": {"a": 13.282, "b": 8.414, "c": 16.325, "beta": 111.44}, "sites": [["Ca", "4e", 0, 0.1571, 0.25], ["C", "8f", 0.009, 0.208, 0.0438], ["C", "8f", 0.0206, 0.254, 0.543], ["C", "8f", 0.102, 0.3626, 0.576], ["C", "8f", 0.1191, 0.3695, 0.4359], ["C", "8f", 0.1517, 0.4218, 0.522], ["C", "8f", 0.1718, 0.4334, 0.3758], ["O", "8f", 0.1061, 0.0724, 0.8334], ["O", "8f", 0.1409, 0.3453, 0.2974], ["O", "8f", 0.1446, 0.0017, 0.2219], ["O", "8f", 0.2294, 0.196, 0.8012], ["N", "8f", 0.0393, 0.2637, 0.4026], ["N", "8f", 0.1606, 0.0911, 0.7856], ["H", "8f", 0.0141, 0.2119, 0.9217], ["H", "8f", 0.065, 0.135, 0.0663], ["H", "8f", 0.1235, 0.396, 0.6342], ["H", "8f", 0.1513, 0.4563, 0.8623], ["H", "8f", 0.183, 0.356, 0.2761], ["H", "8f", 0.2068, 0.4965, 0.5431], ["H", "8f", 0.2498, 0.429, 0.4051]]}}, "values": {"formation_energy_eV_per_atom": -0.403, "energy_above_hull_meV_per_atom": 411, "cohesive_energy_eV_per_atom": 4.75, "band_gap_eV": 3.73, "gap_is_direct": false, "least_direct_gap_eV": 3.78, "density_g_per_cm3": 1.6, "volume_Å3_per_atom": 10.18, "magnetic_order": "none", "covalent_groups_of_non_metals_per_formula_unit": {"C6H7NO": 2, "NO3": 2}, "dimensions_of_bonding": 0, "is_polar": false, "nearest_neighbours_Å": {"O–H": 0.99, "C–H": 1.08, "O–N": 1.25, "C–N": 1.34, "Ca–O": 2.35}, "neighbours": {"Ca": "6 O (2 at 2.35, 2 at 2.47 and 2 at 2.48 Å) and 2 N at 2.50 Å [2 more N at 2.86 Å]", "C1": "1 H at 1.09 Å, 1 N at 1.34 Å and 1 C at 1.38 Å (N–C–C 123°)", "C2, C3 and C5": "1 H at 1.08 Å and 2 C at 1.38 to 1.39 Å (C–C–C 118 to 119°)", "C4": "1 N at 1.34 Å and 2 C at 1.39 and 1.50 Å", "C6": "2 H at 1.10 Å (107° apart), 1 O at 1.42 Å and 1 C at 1.50 Å (O–C–C 110°)", "O1 and O3": "1 N at 1.26 Å and 1 Ca at 2.47 to 2.48 Å", "O2": "1 H at 0.99 Å, 1 C at 1.42 Å and 1 Ca at 2.35 Å", "O4": "1 N at 1.25 Å", "N1": "2 C at 1.34 Å (118° apart) and 1 Ca at 2.50 Å", "N2": "3 O (1 at 1.25 and 2 at 1.26 Å)", "H1, H2, H3, H4, H6 and H7": "1 C at 1.08 to 1.10 Å", "H5": "1 O at 0.99 Å, facing 1 O at 1.71 Å (O–H···O 167°)"}, "lowest_mixture_of_other_formulas": [{"formula": "NH4CH2O2N", "space_group": "Ibam", "share_of_atoms": 0.423, "formation_energy_eV_per_atom": -0.731, "structure_is_from": "the Materials Project"}, {"formula": "C", "share_of_atoms": 0.231}, {"formula": "(NH4)2CO3·H2O", "space_group": "Pnma", "share_of_atoms": 0.218, "formation_energy_eV_per_atom": -0.855, "structure_is_from": "OQMD"}, {"formula": "CaCO3", "space_group": "Pnma", "share_of_atoms": 0.128, "formation_energy_eV_per_atom": -2.484, "structure_is_from": "the Materials Project"}], "energy_above_that_mixture_meV_per_atom": 411}, "measured": ["The calculation began from the structure of COD 1516860 (Inorganica Chimica Acta 399, 85, 2013)."], "notes_on_the_results": {"notes": ["DFT reaches this structure both by itself and after a learned potential has taken the relaxation's first steps. No distortion of lower symmetry was looked for, except any that an order of spins or orbitals brings, so the crystal may be unstable against one.", "Its volume ends 6% smaller than in the measured structure from which it began. The calculation leaves out thermal and zero-point expansion.", "Through its 6 O, Ca shares edges with 2 N. Through its 3 O, N2 shares an edge with 1 Ca. That count leaves out C.", "The strongest bonds, judged by their lengths, form separate CaC₁₂O₈N₄H₁₄ groups, and the shortest contact between those is O–H at 1.71 Å. Between atoms other than H it is O–O at 2.68 Å.", "No moments survive from a start with parallel spins.", "The band gap is indirect, from the zone-boundary point k = (0.5, 0.5, 0) to the zone-boundary point k = (1, 0, 0). The least direct gap lies at the zone-boundary point k = (0.5, 0.5, 0). Here k is in the reciprocal axes of the conventional cell."]}, "run_times": {"relaxation_and_ground_state": ["The learned potential PET-MAD, first guess at the structure, which DFT may not use (78 atoms): 51 s on 4 vCPUs (AMD EPYC).", "r²SCAN+rVV10 single point, 2 runs (78 atoms, 15 k-points, spin-polarised): 9 to 11 s each on 16 vCPUs (AMD EPYC).", "r²SCAN+rVV10 relaxation, 4 runs (78 atoms): from 15 s (64 k-points, 2 steps) to 42 s (15 k-points, 8 steps) on 16 vCPUs, summing to 2.1 min.", "r²SCAN+rVV10 single point with band energies, 3 runs (78 atoms, 15 k-points): from 14 s (bands at 30 k-points) to 39 s (bands at 38 k-points) on 16 vCPUs, summing to 76 s.", "Together these used 63 vCPU-minutes."]}}